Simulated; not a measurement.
{"material": "amorphous B₅₈Ca₃₇Al₅ oxynitride with 44% N", "nominal_atomic_percent": {"Al": 2.41, "B": 27.91, "Ca": 17.81, "N": 22.82, "O": 29.05}, "how_its_cells_were_made": "The learned potential PET-MAD-S 1.6 cooled 6 melts of about 101 atoms (starting temperature 2700 to 3100 K) at 75 to 85 K/ps, with its pressure corrected to DFT's, to 45% of their starting temperature, and then to 300 K in a few ps. VASP, in r²SCAN+rVV10 without spin, then relaxed each glass's atoms and volume at 0 K. Springs kept the hot anions from pairing. So fast a quench leaves more disorder than a real glass has, and the composition may really crystallise or unmix.", "caution": "Some of these results are doubtful; see the notes after them.", "cell": "Number 2 of 6. One cell's values scatter about the glass's.", "atoms_in_the_cell": {"Al": 3, "B": 28, "Ca": 18, "N": 23, "O": 30}, "structure": {"method": "A learned potential's quench, last relaxed in r²SCAN+rVV10 by our DFT code.", "cubic_cell_side_angstrom": 10.813, "positions_angstrom": {"Al": [[5.96, 5.96, 6.96], [8.22, 4.82, 3.15], [3.33, 6.6, 3.28]], "B": [[9.76, 6.06, 5.21], [4.21, 0.17, 0.69], [0.89, 3.29, 6.69], [2.93, 9.38, 6.31], [0.44, 7.47, 3.5], [0.23, 7.2, 8.74], [4.32, 3.74, 3.56], [6.95, 6.6, 9.57], [9.76, 4.69, 7.14], [0.16, 10.44, 0.48], [7.88, 6.08, 0.75], [6.18, 0.97, 5.08], [0.71, 1.69, 4.15], [7.92, 0.25, 8.44], [9.93, 3.61, 4.93], [9.66, 8.54, 4.95], [8.71, 3.96, 0.82], [5.09, 7.99, 10.06], [0.34, 3.66, 0.48], [4.81, 7.79, 5.44], [5.01, 1.77, 9.75], [9.94, 4.95, 9.54], [6.05, 4.08, 5.01], [10.33, 9.53, 9.26], [4.62, 5.77, 9.17], [4.15, 7.68, 7.83], [2.89, 7.39, 0.88], [10.13, 3.04, 2.56]], "Ca": [[2.02, 5.07, 8.81], [1.36, 4.34, 3.88], [8.97, 0.16, 3.54], [10.37, 7.35, 0.72], [5.12, 4.78, 0.84], [1.45, 6.95, 6.05], [2.51, 2.14, 1.13], [3.44, 2.09, 6.46], [7.1, 3.34, 8.67], [5.56, 8.95, 2.35], [6.27, 1.58, 1.98], [0.54, 10.72, 6.34], [7.71, 9.45, 0.02], [10.56, 2.06, 9.04], [5.11, 10.42, 8.02], [8.32, 8.06, 7.24], [1.94, 9.92, 2.92], [2.32, 9.74, 9.51]], "N": [[0.52, 3.31, 1.85], [7.39, 9.87, 8.46], [9.85, 4.16, 0.02], [10.07, 9.6, 10.68], [9.4, 4.24, 8.44], [5.55, 6.55, 10.0], [4.24, 8.46, 9.01], [9.21, 9.62, 5.51], [4.12, 0.68, 10.24], [3.97, 8.32, 6.5], [10.31, 3.55, 6.29], [1.18, 0.3, 0.89], [10.81, 6.08, 9.56], [9.54, 4.9, 4.37], [7.93, 7.01, 10.54], [4.34, 6.21, 7.81], [1.58, 6.66, 3.69], [3.86, 6.81, 1.56], [9.79, 6.03, 6.61], [8.75, 3.31, 2.1], [4.12, 10.78, 1.99], [10.13, 7.33, 4.52], [10.31, 2.58, 3.96]], "O": [[5.08, 1.97, 8.37], [4.03, 4.69, 9.72], [1.23, 2.1, 7.29], [6.37, 4.37, 6.31], [7.36, 10.4, 2.04], [4.43, 3.12, 2.37], [1.46, 7.47, 8.2], [8.29, 6.24, 2.06], [0.23, 8.46, 2.59], [8.38, 1.45, 8.54], [4.92, 3.27, 4.77], [0.44, 0.37, 4.03], [7.08, 1.38, 4.3], [10.08, 8.28, 8.65], [2.88, 10.47, 7.16], [6.65, 4.59, 3.9], [1.97, 9.2, 5.37], [5.6, 8.81, 0.18], [3.63, 4.91, 3.73], [1.94, 2.17, 4.48], [7.18, 6.25, 8.24], [4.43, 7.77, 4.12], [5.85, 2.48, 10.59], [0.14, 10.52, 8.58], [1.94, 7.98, 0.27], [6.05, 7.27, 5.8], [1.31, 3.39, 10.34], [1.82, 4.31, 6.58], [7.5, 4.68, 0.47], [5.26, 0.54, 5.83]]}}, "density": {"method": "The volume that VASP's r²SCAN+rVV10 gave after the learned potential's quench.", "known_error": "It was 4% from the measured density (root mean square) in 45 oxide glasses and dense films.", "g_per_cm3": 2.51}, "thermal_conductivity": {"method": "Calculated by the harmonic theory of Allen and Feldman, in r²SCAN+rVV10 without spin, by our plane-wave PAW DFT code. That relaxed the cell's atoms again at its volume, to 0.003 eV/Å, and found its force constants by perturbation theory, at 500 eV and Γ. They were interpolated to 4×4×4 wavevectors, with the long-ranged forces of the Born charges. A mode's diffusivity sums its couplings to the others by the heat flux, and we gave that sum's delta function a Gaussian's standard deviation of 1.5 meV, which is four spacings of the lower half of the modes. The modes have Bose–Einstein statistics, and the structure is frozen at every temperature. Anharmonicity, the long free paths of sound waves, any electrons' heat and a film's interfaces are left out.", "known_error": "It usually reads low, and it failed its check on films. For about 55 bulk oxide glasses at room temperature, it gave a median 0.8 of the measured value, and 0.65 to 1.1 for eight in ten. About a quarter of those were measured as diffusivities, which we multiplied by our own heat capacities. For 19 oxide and nitride films the median was 0.8 too, but that range was 0.5 to 1.6, and it predicted the changes between one laboratory's films no better than assuming none. In–Zn and In–Ga–Zn oxides read 0.45 to 0.75, and no oxide of Hf or Zr could be checked. Other temperatures are nearly unchecked, and the cold values can be much lower still, as Si₃N₄'s was at 100 K.", "cautions": ["Some of these results are doubtful; see the notes after them."], "at_300_k_w_per_m_k": 0.715, "along_x_y_and_z_at_300_k_w_per_m_k": [0.64, 0.675, 0.831], "by_temperature_w_per_m_k": {"100 K": 0.429, "150 K": 0.555, "200 K": 0.63, "250 K": 0.68, "300 K": 0.715, "400 K": 0.764, "500 K": 0.797, "600 K": 0.819}, "notes_on_the_results": {"cautions": ["In this cell, some interpolated modes away from Γ are imaginary, and are left out."]}}, "dielectric_response": {"method": "Perturbation theory in r²SCAN+rVV10 by our DFT code, on a shifted 2×2×2 mesh, with the ions' part from the harmonic modes at Γ. One soft mode can dominate that part in a cell.", "known_error": "These weren't themselves checked against measurements. In 356 oxide cells both constants were a median 2% above those of a method in VASP, whose static constant erred by about 25% against measured oxides. That one was 1.6 to 1.8 times too high for five of nine films with much La or Zr, and only 0.4 to 0.6 of the four highest measured constants, those of Nb₂O₅, SrTa₂O₆, LaLuO₃ and a bismuth borate.", "electronic_dielectric_constant": 3.12, "static_dielectric_constant": 9.98, "mean_born_charges_e": {"Al": 2.61, "B": 1.79, "Ca": 2.36, "N": -2.0, "O": -1.81}}, "notes_on_the_results": {"caution": ["In this cell, as last relaxed in r²SCAN+rVV10 by our DFT code, boron has only two neighbours within 2 Å at 6 of 28 sites. The learned potential's fast quench often leaves such atoms, which a real glass needn't have. In r²SCAN+rVV10, cells with them typically have a harmonic mode at 1,800 to 2,100 cm⁻¹, which cells without them lack."]}, "run_times": ["r²SCAN+rVV10 relaxation, perturbation theory with a field and Allen–Feldman sums in our DFT code (102 atoms): 482 s on 16 vCPUs (AMD EPYC)."]}